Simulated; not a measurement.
{"formula": "CaLaGa2", "space_group": "Amm2", "property": "relaxed structure and formation energy", "method": {"name": "r²SCAN", "program": "dft", "known_error": "On alloys and other crystals with few anions or none in our tests, it missed measured formation enthalpies by 0.05 eV per atom and volumes by 1.5% on average. Its competing phases and elements may have used any of our builds. Put on one zero, their energies agreed within 0.13 meV per atom in nine of ten, but about one magnetic run in fifty ended in another state."}, "notes": ["A learned potential took the relaxation's first steps, and DFT finished it. No distortion of lower symmetry was looked for, except any that an order of spins or orbitals brings, so the crystal may be unstable against one.", "The hull is built from a list of measured and predicted phases of these elements, in the same method. Most of those were relaxed by a learned potential and then loosely by DFT, which in a few left the potential's cell as it was.", "The states at the Fermi level are averaged over about 0.1 eV.", "A label such as Ga1 counts that element's sites, in the structure's order.", "The formation energy is relative to fcc Ca, double hcp La and α-Ga.", "Our list of phases has no other structure of this formula, so none was compared."], "structure": {"cell": {"a": 4.266, "b": 4.512, "c": 11.338}, "sites": [["Ca", "2a", 0, 0, 0], ["La", "2b", 0.5, 0, 0.2782], ["Ga", "2a", 0, 0, 0.7037], ["Ga", "2b", 0.5, 0, 0.5687]], "relaxed_in": "r²SCAN", "before_relaxation": {"source": "a calculated one from the Open Quantum Materials Database", "space_group": "Amm2", "cell": {"a": 4.27, "b": 4.508, "c": 11.352}, "sites": [["Ca", "2a", 0, 0, 0], ["La", "2b", 0.5, 0, 0.2811], ["Ga", "2a", 0, 0, 0.7083], ["Ga", "2b", 0.5, 0, 0.5689]]}}, "values": {"formation_energy_eV_per_atom": -0.619, "energy_above_hull_meV_per_atom": 22, "cohesive_energy_eV_per_atom": 3.54, "band_gap_eV": 0.0, "states_at_fermi_level_per_eV_per_atom": 0.69, "unenhanced_sommerfeld_coefficient_mJ_per_K2_per_mol_of_atoms": 1.63, "density_g_per_cm3": 4.85, "volume_Å3_per_atom": 27.28, "magnetic_order": "none", "dimensions_of_bonding": 3, "is_polar": true, "nearest_neighbours_Å": {"Ga–Ga": 2.63, "Ca–Ga": 3.2, "La–Ga": 3.22}, "neighbours": {"Ca": "7 Ga (4 at 3.20, 2 at 3.23 and 1 at 3.36 Å) and 6 La (2 at 3.81 and 4 at 4.00 Å)", "La": "7 Ga (4 at 3.22, 2 at 3.28 and 1 at 3.29 Å) and 6 Ca (2 at 3.81 and 4 at 4.00 Å)", "Ga1": "2 Ga at 2.63 Å (109° apart), 4 La at 3.22 Å and 3 Ca (2 at 3.23 and 1 at 3.36 Å)", "Ga2": "2 Ga at 2.63 Å (109° apart), 4 Ca at 3.20 Å and 3 La (2 at 3.28 and 1 at 3.29 Å)"}, "lowest_mixture_of_other_formulas": [{"formula": "LaGa2", "space_group": "P6/mmm", "share_of_atoms": 0.538, "formation_energy_eV_per_atom": -0.819, "structure_is_from": "the Materials Project"}, {"formula": "Ca28Ga11", "space_group": "Imm2", "share_of_atoms": 0.25, "formation_energy_eV_per_atom": -0.362, "structure_is_from": "the Materials Project"}, {"formula": "CaLaGa", "space_group": "P6_3/mmc", "share_of_atoms": 0.211, "formation_energy_eV_per_atom": -0.516, "structure_is_from": "Alexandria"}], "energy_above_that_mixture_meV_per_atom": 22}, "notes_on_the_results": {"notes": ["The relaxed crystal is itself among the listed phases, one from OQMD.", "No lower state came from starting with parallel or opposed spins."]}, "run_times": {"relaxation_and_ground_state": ["The learned potential PET-MAD, first guess at the structure, which DFT may not use (4 atoms): 16 s on 4 vCPUs (AMD EPYC).", "r²SCAN single point, 8 runs: from 8 s (4 atoms, 288 k-points, light settings) to 25 s (8 atoms, 144 k-points, spin-polarised, light settings) on 4 vCPUs (AMD EPYC), summing to 2.2 min.", "r²SCAN relaxation (4 atoms, 420 k-points, 5 steps): 21 s on 4 vCPUs (AMD EPYC).", "r²SCAN relaxation (4 atoms, 1,944 k-points, 4 steps): 20 s on 16 vCPUs (AMD EPYC).", "r²SCAN single point with band energies (4 atoms, 400 k-points, bands at 351 k-points): 19 s on 4 vCPUs (AMD EPYC).", "Together these used 18 vCPU-minutes."]}}